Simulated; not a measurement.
{"formula": "CdIn2F8", "space_group": "C2/m", "property": "refractive index and optical absorption", "method": {"name": "r²SCAN by independent particles, moved to HSE06's gap, without excitons, local fields, phonons or spin–orbit coupling", "program": "dft", "known_error": "In our tests on 54 crystals with direct gaps over 1.2 eV, it missed the refractive index measured below the gap by 3% on average, while Abbe numbers were about a quarter too high, and absorption near the edge was often only half the measured."}, "notes": ["The onsets rest on HSE06's gap, which is too narrow in such halides, and leave out excitons, which lower a real edge and so take back part of that error. In our tests on five, that gap lay from 1.5 eV under the measured edge of absorption to 0.3 above it.", "The remaining notes are on the crystal's structure and ground state.", "The gap of a halide in r²SCAN is typically 25 to 35% too narrow, by our tests."], "structure": {"cell": {"a": 8.874, "b": 6.705, "c": 5.402, "beta": 103.12}, "sites": [["Cd", "2a", 0, 0, 0], ["In", "4i", 0.3195, 0, 0.5569], ["F", "4i", 0.1877, 0, 0.8178], ["F", "4i", 0.4385, 0, 0.2636], ["F", "8j", 0.143, 0.1922, 0.3201]], "relaxed_in": "r²SCAN", "starting_structure": "a calculated one from the Alexandria database"}, "values": {"refractive_index_at_long_wavelengths": 1.5, "electronic_permittivity": 2.26, "refractive_index_at_589_nm": 1.52, "refractive_index_at_589_nm_by_polarisation": {"along b": 1.5, "at 25° from c": 1.51, "at 12° from a": 1.53}, "birefringence_at_long_wavelengths": 0.028, "birefringence_at_589_nm": 0.029, "abbe_number": 68, "onset_of_direct_absorption_at_1_per_μm_eV": 6.08, "onset_above_band_gap_eV": 0.49, "onset_of_direct_absorption_at_10_per_μm_eV": 7.0, "direct_absorption_at_589_nm_per_μm": 0, "efficiency_of_an_ideal_solar_cell_0.5_μm_thick_by_direct_absorption_percent": 0.0}, "ground_state": {"method": "r²SCAN", "program": "dft", "energy_above_hull_meV_per_atom": 38, "magnetic_order": "none"}, "notes_on_the_results": {"notes": ["Every transition is moved up by 1.34 eV, which makes the least direct gap 5.66 eV, as in HSE06. The band gap in HSE06 is 5.59 eV, and without phonons nothing is absorbed between the two.", "The transition across r²SCAN's least direct gap, at Γ, is forbidden or nearly so: its Kane energy 2|p|²/m is under 0.01 eV. The first transition at that point whose mean Kane energy is 1 eV or more lies 0.38 eV higher.", "Direct absorption that is under 1 per μm, but can still matter in a thick piece, begins at the least direct gap of 5.66 eV.", "Some polarisation reaches 1 per μm at 6.03 eV, and at 6.56 eV all of them do, a spread of 0.53 eV. The first polarisation lies at 48° from a and the last at 30° from a, 79° apart.", "Up to 13 eV, the mean ε₂, smoothed by 0.1 eV, has peaks of 1.4 at 9.7 eV and 1.0 at 11.3 eV."]}, "run_times": {"this_property": ["HSE06 single point with band energies (11 atoms, 36 k-points, bands at 5 k-points): 12 s on 16 vCPUs (Intel Xeon).", "r²SCAN single point with independent-particle optics (11 atoms, 5×5×5 k-mesh, 85 bands, k·p interpolation between the k-points): 61 s on 4 vCPUs (Intel Xeon).", "r²SCAN single point with independent-particle optics (11 atoms, 5×5×5 k-mesh, 1 k-point for the optics, 20 empty bands): 23 s on 4 vCPUs (Intel Xeon).", "Together these used 8.8 vCPU-minutes."]}}